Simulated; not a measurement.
{"formula": "Ca3In2Ga4", "space_group": "C2/m", "property": "orbital make-up of the electronic states", "method": {"name": "r²SCAN, with Löwdin's projections of the states", "program": "our DFT code", "known_error": "In our tests on 61 crystals, our DFT code and VASP agreed within 0.05 eV on a centre and 1 point on a share nine times in ten, but another choice of orbitals often changes a share by 10 to 60% of itself, and typically moves a centre by 0.1 eV, or by 0.3 for an early metal's d and 0.7 for a metal's p."}, "notes": ["Our DFT code projects the states on free atoms' orbitals, made orthogonal by Löwdin's method, and our own script averages over energy, so counts and shares are approximate.", "A shell's centre is the mean energy of the middle 80% of its filled states, over all its element's atoms, and its marks are the means around their 10% and 90% points. Its count includes its share of the bonds, so a formally empty shell has one too.", "Energies are from the Fermi level, and states are counted down to −17 eV. A shell may have gaps between its marks, so its centre is a mean and needn't be a level. Weight in a distant band can pull a mark far out, and the centre too.", "Densities of states are of both spins, and are converged to about 5%, except beside narrow peaks and in dips. Those at the Fermi level are averaged over about 0.1 eV, so beside a steep edge they take in its tail.", "The rest of the states lies in shells that aren't named, such as most elements' outer s, or in no orbital, as between the atoms. Most metals' empty p shells aren't projected on, so their neighbours' counts and shares take in part of that weight.", "The empty d shell of Ca is projected on for the shares, and not for the counts.", "The d shell of Ca is wide enough to take in part of the neighbours' states, so its weight at the Fermi level can be too high.", "These states are calculated without spin–orbit coupling, which would split In 5p."], "caution": "The crystal's structure or ground state is in some doubt; see the notes after the results.", "values": {"filled_shells": {"In 5s": {"electrons_per_atom": 1.1, "centre_eV": -6.21, "lower_mark_eV": -8.9, "upper_mark_eV": -2.8}, "In 5p": {"electrons_per_atom": 2.4, "centre_eV": -2.94, "lower_mark_eV": -7.4, "upper_mark_eV": -0.8}, "Ga 4s": {"electrons_per_atom": 1.2, "centre_eV": -6.71, "lower_mark_eV": -8.9, "upper_mark_eV": -2.9}, "Ga 4p": {"electrons_per_atom": 2.6, "centre_eV": -2.62, "lower_mark_eV": -6.7, "upper_mark_eV": -0.6}}, "states_at_the_fermi_level_per_eV_per_atom": 0.37, "mean_states_per_eV_per_atom_in_ranges_from_the_fermi_level": {"−1.5 to 0 eV": 0.39, "−0.3 to 0 eV": 0.34, "0 to 0.3 eV": 0.38, "0 to 1.5 eV": 0.43}, "shares_at_the_fermi_level_percent": {"Ga 4p": 43, "Ca 3d": 33, "In 5p": 13, "Ga 4s": 4, "In 5s": 2, "the rest": 5}, "states_at_the_fermi_level_per_eV_per_atom_of_its_element": {"Ca 3d": 0.37, "In 5s": 0.032, "In 5p": 0.22, "Ga 4s": 0.035, "Ga 4p": 0.36}}, "structure": {"cell": {"a": 11.184, "b": 4.496, "c": 8.947, "beta": 107.75}, "sites": [["Ca", "2a", 0, 0, 0], ["Ca", "4i", 0.3636, 0, 0.3143], ["In", "4i", 0.3431, 0, 0.6859], ["Ga", "4i", 0.0906, 0, 0.4369], ["Ga", "4i", 0.2861, 0, 0.9601]], "relaxed_in": "r²SCAN", "starting_structure": "a calculated one from the Alexandria database"}, "ground_state": {"method": "r²SCAN", "program": "our DFT code", "energy_above_hull_meV_per_atom": 69, "magnetic_order": "none"}, "notes_on_the_results": {"notes": ["Within 1.5 eV of the Fermi level the density of states, per eV and atom and averaged over about 0.1 eV, is highest (0.60) at +1.30 eV. Within 1.5 eV of the Fermi level it is lowest (0.28) at −0.35 eV.", "The remaining notes are on the crystal's structure and ground state.", "Another structure of this formula, one from the Materials Project in space group P3m1, lies 34 meV per atom below the crystal."]}, "run_times": {"this_property": ["Our DFT code, r²SCAN single point with density of states, 2 runs (9 atoms, 324 k-points, 2,048-point k-mesh for the density of states): 81 s to 1.8 min each on 16 vCPUs (Intel Xeon).", "Of these, the runs added for the analysis of the shells (methods run: r²SCAN) used 22 vCPU-minutes.", "Of these, the runs added for the analysis of the Fermi level (methods run: r²SCAN) used 29 vCPU-minutes.", "A calculation may also rest on runs that weren't added for it."]}}